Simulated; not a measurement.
{"formula": "BeH2", "space_group": "Ibam", "property": "relaxed structure and formation energy", "method": {"name": "r²SCAN", "program": "our DFT code", "known_error": "On compounds other than oxides and halides in our tests, it missed measured formation enthalpies by 0.06 eV per atom and volumes by 1.6% on average. Its competing phases and elements may have used one too. Put on one zero, their energies agreed within 0.13 meV per atom in nine of ten, but about one magnetic run in fifty ended in another state."}, "notes": ["A learned potential took the relaxation's first steps, and DFT finished it. No distortion of lower symmetry was looked for, except any that an order of spins or orbitals brings, so the crystal may be unstable against one.", "The hull is built from a list of measured and predicted phases of these elements, in the same method. Most of those were relaxed by a learned potential and then loosely by DFT, which in a few left the potential's cell as it was.", "The formation energy leaves out zero-point energy, which matters with so much hydrogen.", "A label such as Be1 counts that element's sites, in the structure's order.", "The formation energy is relative to hcp Be and H₂ molecules.", "The gap in r²SCAN is typically 20 to 30% too narrow, by our tests."], "structure": {"cell": {"a": 4.102, "b": 8.953, "c": 7.635}, "sites": [["Be", "4a", 0, 0, 0.25], ["Be", "8j", 0.1225, 0.1681, 0], ["H", "8j", 0.2228, 0.8109, 0], ["H", "16k", 0.2252, 0.0883, 0.1518]], "relaxed_in": "r²SCAN", "before_relaxation": {"source": "a measured one from the Crystallography Open Database", "space_group": "Ibam", "cell": {"a": 4.16, "b": 9.082, "c": 7.707}, "sites": [["Be", "4a", 0, 0, 0.25], ["Be", "8j", 0.1253, 0.1699, 0], ["H", "8j", 0.2177, 0.8055, 0], ["H", "16k", 0.1949, 0.0895, 0.1515]]}}, "values": {"formation_energy_eV_per_atom": -0.09, "energy_above_hull_meV_per_atom": 0, "cohesive_energy_eV_per_atom": 2.91, "band_gap_eV": 6.0, "gap_is_direct": true, "least_direct_gap_eV": 6.0, "density_g_per_cm3": 0.78, "volume_Å3_per_atom": 7.79, "magnetic_order": "none", "dimensions_of_bonding": 3, "is_polar": false, "nearest_neighbours_Å": {"Be–H": 1.43}, "neighbours": {"Be1": "4 H at 1.43 Å [BeH₄ tetrahedron, angles 99 to 117°]", "Be2": "4 H at 1.43 Å [BeH₄ tetrahedron]", "H1": "2 Be at 1.43 Å (124° apart)", "H2": "2 Be at 1.43 Å (121° apart)"}, "shortest_distances_of_other_pairs_Å": {"Be–Be": 2.48}, "lowest_mixture_of_other_formulas": [{"formula": "H2", "share_of_atoms": 0.667}, {"formula": "Be", "share_of_atoms": 0.333}], "energy_above_that_mixture_meV_per_atom": -90}, "measured": ["Measured at an unlisted temperature: a = 4.160 Å, b = 9.082 Å and c = 7.707 Å (Smith et al., Solid State Communications 67, 491, 1988; COD 1540992). The relaxed volume is 3.7% smaller. In the measured cell, the relaxed fractional coordinates put every atom but H within 0.02 Å of its measured place, and every H within 0.13 Å. A measured place of H is often rough, above all where it was found with X-rays, which hardly see H and put it too near the atom that it is bonded to.", "Measured on BeH2 (amorphous): density 0.65 g/cm³ (298 K).", "Measured on BeH2 (phase not stated): formation enthalpy -4.6 kcal/mol (298.15 K).", "Measured on BeH2 (phase not stated): formation enthalpy -19 kJ/mol (298 K).", "Measured on BeH2 (phase not stated): formation enthalpy -19.05 kJ/mol (298 K).", "Measured: volume 8.09 Å³/atom (diffraction)."], "notes_on_the_results": {"notes": ["Through its 4 H, each Be shares corners with 4 Be (Be–H–Be 121 to 124°).", "Only estimates put some other structures of this formula higher, so one may still be lower. They rest partly on a stored DFT result in ABINIT's r²SCAN, shifted by a fit to the scale of our DFT code's r²SCAN, and partly on a structure that a learned potential relaxed, and DFT didn't. The nearest are in space groups Pbcm and Pbca, and are estimated to lie about 20 and 55 meV per atom higher.", "The relaxed crystal is itself among the listed phases, one from the Materials Project, and the Materials Project or the COD lists a sample in its space group.", "No moments survive from a start with parallel spins.", "The band gap is direct, at the zone-boundary point k = (0, 1, 0). Here k is in the reciprocal axes of the conventional cell."]}, "run_times": {"relaxation_and_ground_state": ["Our DFT code, r²SCAN single point, 2 runs (18 atoms): 10 s (81 k-points, spin-polarised) and 11 s (288 k-points) on 4 vCPUs (Intel Xeon).", "Our DFT code, r²SCAN relaxation (18 atoms, 81 k-points, 6 steps): 8 s on 4 vCPUs (Intel Xeon).", "Our DFT code, r²SCAN single point with band energies, 3 runs (18 atoms, 81 k-points): from 3 s (bands at 11 k-points) to 6 s (bands at 76 k-points) on 4 vCPUs (AMD EPYC), summing to 13 s.", "Together these used 2.8 vCPU-minutes."]}}